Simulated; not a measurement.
{"formula": "Ba2PtGaAl2", "space_group": "P4mm", "property": "relaxed structure and formation energy", "method": {"name": "r²SCAN", "program": "dft", "known_error": "On alloys and other crystals with few anions or none in our tests, it missed measured formation enthalpies by 0.05 eV per atom and volumes by 1.5% on average. Its competing phases and elements may have used any of our builds. Put on one zero, their energies agreed within 0.13 meV per atom in nine of ten, but about one magnetic run in fifty ended in another state."}, "notes": ["A learned potential took the relaxation's first steps, and DFT finished it. No distortion of lower symmetry was looked for, except any that an order of spins or orbitals brings, so the crystal may be unstable against one.", "The values with spin–orbit coupling rest on a further run, with no atom moved. All the others leave it out.", "The hull is built from a list of measured and predicted phases of these elements, in the same method. Most of those were relaxed by a learned potential and then loosely by DFT, which in a few left the potential's cell as it was.", "In our tests the cohesive energies of 22 transition metals missed by 0.4 eV per atom on average, and a compound carries its elements' errors in proportion.", "The states at the Fermi level are averaged over about 0.1 eV.", "A label such as Ba1 counts that element's sites, in the structure's order.", "The formation energy is relative to bcc Ba, fcc Pt, α-Ga and fcc Al.", "Our list of phases has no other structure of this formula, so none was compared."], "values": {"formation_energy_eV_per_atom": -0.67, "energy_above_hull_meV_per_atom": 65, "cohesive_energy_eV_per_atom": 3.97, "band_gap_eV": 0.0, "states_at_fermi_level_per_eV_per_atom": 0.41, "unenhanced_sommerfeld_coefficient_mJ_per_K2_per_mol_of_atoms": 0.96, "density_g_per_cm3": 5.94, "volume_Å3_per_atom": 27.67, "magnetic_order": "none", "formation_energy_with_spin_orbit_eV_per_atom": -0.662, "band_gap_with_spin_orbit_eV": 0.0, "states_at_fermi_level_with_spin_orbit_per_eV_per_atom": 0.42, "dimensions_of_bonding": 3, "is_polar": true, "nearest_neighbours_Å": {"Pt–Al": 2.52, "Ga–Al": 2.71, "Ba–Ga": 3.33, "Ba–Pt": 3.45}, "neighbours": {"Ba1": "4 Ga at 3.33 Å, 4 Al at 3.53 Å, 1 Pt at 3.97 Å and 8 Ba (4 at 4.40 and 4 at 4.41 Å)", "Ba2": "4 Pt at 3.45 Å, 4 Al at 3.48 Å, 2 Ga at 4.27 Å and 8 Ba (4 at 4.40 and 4 at 4.41 Å)", "Pt": "4 Al at 2.52 Å and 4 Ba at 3.45 Å", "Ga": "4 Al at 2.71 Å and 4 Ba at 3.33 Å", "Al": "2 Pt at 2.52 Å, 2 Ga at 2.71 Å, 4 Al at 3.12 Å and 4 Ba (2 at 3.48 and 2 at 3.53 Å) [distorted cuboctahedron]"}, "lowest_mixture_of_other_formulas": [{"formula": "BaPtAl2", "space_group": "Cmcm", "share_of_atoms": 0.667, "formation_energy_eV_per_atom": -0.858, "structure_is_by_analogy": true}, {"formula": "Ba8Ga7", "space_group": "P2_13", "share_of_atoms": 0.192, "formation_energy_eV_per_atom": -0.468, "structure_is_from": "the Materials Project"}, {"formula": "Ba5Ga6", "space_group": "P6_3/mcm", "share_of_atoms": 0.141, "formation_energy_eV_per_atom": -0.515, "structure_is_from": "the Materials Project"}], "energy_above_that_mixture_meV_per_atom": 65}, "structure": {"cell": {"a": 4.409, "c": 8.541}, "sites": [["Ba", "1a", 0, 0, 0], ["Ba", "1b", 0.5, 0.5, 0.3629], ["Pt", "1a", 0, 0, 0.5348], ["Ga", "1b", 0.5, 0.5, 0.8625], ["Al", "2c", 0.5, 0, 0.6778]], "relaxed_in": "r²SCAN", "before_relaxation": {"source": "a calculated one from the Open Quantum Materials Database", "space_group": "P4mm", "cell": {"a": 4.465, "c": 8.278}, "sites": [["Ba", "1a", 0, 0, 0], ["Ba", "1b", 0.5, 0.5, 0.3485], ["Pt", "1a", 0, 0, 0.5228], ["Ga", "1b", 0.5, 0.5, 0.863], ["Al", "2c", 0.5, 0, 0.6699]]}}, "notes_on_the_results": {"notes": ["No lower state came from starting with parallel or opposed spins."]}, "run_times": {"relaxation_and_ground_state": ["The learned potential PET-MAD, first guess at the structure, which DFT may not use (6 atoms): 13 s on 4 vCPUs (Intel Xeon).", "r²SCAN single point, 10 runs: from 7 s (6 atoms, 192 k-points, light settings) to 27 s (12 atoms, 98 k-points, spin-polarised, light settings) on 4 vCPUs (AMD EPYC), summing to 2.5 min.", "r²SCAN single point (12 atoms, 96 k-points, spin-polarised, light settings): 13 s on 16 vCPUs (AMD EPYC).", "r²SCAN relaxation (6 atoms, 216 k-points, 7 steps): 16 s on 4 vCPUs (AMD EPYC).", "r²SCAN single point with band energies (6 atoms, 294 k-points, bands at 144 k-points): 17 s on 4 vCPUs (AMD EPYC).", "r²SCAN single point with density of states (6 atoms, 128 k-points, 1,024-point k-mesh for the density of states): 18 s on 4 vCPUs (AMD EPYC).", "r²SCAN+SOC single point with density of states (6 atoms, 128 k-points, 1,024-point k-mesh for the density of states): 16 s on 16 vCPUs (AMD EPYC).", "Together these used 22 vCPU-minutes."]}}